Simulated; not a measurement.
{"formula": "Rb3ZnH5", "space_group": "I4/mcm", "property": "band gap under pressure", "method": {"name": "r²SCAN, from cells of slightly less and more volume with the shape and atoms relaxed, at 0 K", "program": "dft", "known_error": "In our tests of r²SCAN on nine mostly stiff crystals without moments, the gap's dE/d ln V was on average 1.0 eV from the measured one and its dE/dP 7 meV per GPa, though a soft crystal's error per GPa can be many times that."}, "notes": ["The remaining notes are on the crystal's structure and ground state.", "The gap in r²SCAN is typically 20 to 30% too narrow, by our tests."], "caution": "Some of these results are doubtful; see the notes after them.", "values": {"gap_slope_with_pressure_meV_per_GPa": -51.4, "gap_slope_with_log_volume_eV": 0.8, "least_direct_gap_slope_with_log_volume_eV": 0.68, "hydrostatic_bulk_modulus_GPa": 15.7}, "structure": {"cell": {"a": 7.833, "c": 11.616}, "sites": [["Rb", "4a", 0, 0, 0.25], ["Rb", "8h", 0.1787, 0.6787, 0], ["Zn", "4b", 0, 0.5, 0.25], ["H", "4c", 0, 0, 0], ["H", "16l", 0.1201, 0.6201, 0.334]], "relaxed_in": "r²SCAN", "starting_structure": "a calculated one from the Materials Project"}, "ground_state": {"method": "r²SCAN", "program": "dft", "energy_above_hull_meV_per_atom": 0, "band_gap_eV": 3.73, "magnetic_order": "none"}, "notes_on_the_results": {"notes": ["With 2% less and more volume (steps of 0.02 in ln V), and the shape and atoms relaxed, the pressure changes by +0.33 and −0.30 GPa, which is a bulk modulus of 15.7 GPa. Each 1% of volume changes a by 0.39% and c by 0.23%.", "The r²SCAN gap changes by −17 meV when squeezed and by +15 meV when stretched, so dE/d ln V is 0.80 eV and dE/dP is −51.4 meV per GPa.", "The least direct gap changes by −15 meV when squeezed and by +12 meV when stretched, so its dE/d ln V is 0.68 eV and its dE/dP is −43.7 meV per GPa.", "A slope of under 1 eV in the volume is within the method's error, so even its sign is unsure."]}, "run_times": {"this_property": ["r²SCAN relaxation in a fixed cell, 5 runs (18 atoms, 5×5×5 k-mesh): from 6 s (1 step) to 10 s (3 steps) on 16 vCPUs (AMD EPYC), summing to 41 s.", "r²SCAN single point with band energies, 3 runs (18 atoms, 3×3×3 k-mesh, bands at 34 k-points): 4 to 7 s each on 16 vCPUs (AMD EPYC), summing to 16 s.", "Together these used 15 vCPU-minutes."]}}